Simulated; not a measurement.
{"formula": "GdBiCuO4", "space_group": "I4mm", "property": "band gap", "method": {"name": "HSE06, without phonons or spin–orbit coupling, but for the values that name the coupling", "program": "dft", "known_error": "In our tests on 44 magnetic insulators of 3d metals, HSE06 missed the measured gap, mostly an edge of absorption, by 0.7 eV on average, and was usually too wide."}, "notes": ["Whether the gap is direct is judged in the zone of the magnetic cell, which is twice as large as the crystal's primitive cell and folds its bands.", "That is with the moments along c, and is only an estimate, since a magnet's band edges may be other states in the two methods.", "The remaining notes are on the crystal's structure and ground state.", "r²SCAN binds monovalent Cu in oxides too weakly against divalent Cu and the metal, by about 0.1 eV for each Cu atom in our test against measurement. So it makes Cu₂O unstable against CuO and Cu, though the real one is stable.", "r²SCAN+rVV10 can choose the wrong magnetic order, or give one to a crystal that really has none."], "values": {"band_gap_eV": 2.45, "gap_type": "indirect", "least_direct_gap_eV": 2.59, "band_gap_with_spin_orbit_eV": 2.44}, "structure": {"cell": {"a": 3.877, "c": 12.405}, "sites": [["Gd", "2a", 0, 0, 0], ["Bi", "2a", 0, 0, 0.2991], ["Cu", "2a", 0, 0, 0.6309], ["O", "4b", 0, 0.5, 0.1205], ["O", "4b", 0, 0.5, 0.3903]], "relaxed_in": "r²SCAN+rVV10", "starting_structure": "a calculated one, made by putting other elements into a structure from the Materials Project or the Crystallography Open Database and relaxing it with the learned potential PET-OMat"}, "ground_state": {"method": "r²SCAN+rVV10", "program": "dft", "energy_above_hull_meV_per_atom": 26, "band_gap_eV": 0.26, "band_gap_with_spin_orbit_eV": 0.25, "magnetic_order": "antiferromagnetic"}, "notes_on_the_results": {"notes": ["The gap with spin–orbit coupling is HSE06's, less the 0.01 eV that the coupling takes from the gap in r²SCAN+rVV10 on this structure.", "The coupling changes the ground state's gap by at most a third, and on average narrows its direct gaps by under a third of the least one, so the bands are taken not to be inverted by it."]}, "run_times": {"this_property": ["HSE06 single point with band energies (14 atoms, 36 k-points, bands at 5 k-points, spin-polarised): 78 s on 16 vCPUs (Intel Xeon)."]}}